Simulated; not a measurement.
{"formula": "CsAgHfTe3", "space_group": "P2_1/m", "property": "self-trapping of a carrier as a small polaron", "of": {"carrier": "electron"}, "method": {"name": "r²SCAN+rVV10 supercell at one k-point, searched from several distortions in PBEsol, with the carrier's self-interaction avoided by taking its energy from an orbital of the distorted, neutral cell and its forces from a run with a twentieth of it", "program": "VASP 6.6.1, with our DFT code for the permittivities", "known_error": "In 34 cases in oxides and halides, of which only three were free holes, it agreed with measurement on whether a carrier traps itself."}, "notes": ["A starting distortion around a single atom was calculated for Hf, and for no other element.", "Only a few of the crystal's bonds and sites were distorted, so a trap elsewhere isn't ruled out.", "The values leave out spin–orbit coupling.", "The remaining notes are on the crystal's structure and ground state.", "r²SCAN+rVV10 puts Cu's and Ag's filled d levels too high, so such a compound's gap is typically 0.6 to 1.1 eV too narrow, and can close.", "With spin–orbit coupling a gap in r²SCAN+rVV10 is usually too narrow, so it needn't be nearer the real one than the gap without."], "structure": {"cell": {"a": 9.495, "b": 4.231, "c": 10.968, "beta": 113.51}, "sites": [["Cs", "2e", 0.2496, 0.25, 0.2774], ["Ag", "2e", 0.0723, 0.25, 0.6004], ["Hf", "2e", 0.6935, 0.25, 0.1632], ["Te", "2e", 0.1119, 0.25, 0.8663], ["Te", "2e", 0.5338, 0.25, 0.8705], ["Te", "2e", 0.7472, 0.25, 0.4348]], "relaxed_in": "r²SCAN+rVV10", "starting_structure": "a calculated one, made by putting other elements into a structure from the Materials Project or the Crystallography Open Database and relaxing it with the learned potential PET-OMat"}, "values": {"trapping_energy_eV": 0.0}, "ground_state": {"method": "r²SCAN+rVV10", "program": "our DFT code", "energy_above_hull_meV_per_atom": 0, "magnetic_order": "none"}, "notes_on_the_results": {"notes": ["The supercell has 48 atoms, and its images lie 11.3 Å apart. In that cell, at one mean-value k-point, away from Γ, VASP relaxed two starting distortions with PBEsol, in which none bound the electron, and then the likeliest of them with r²SCAN+rVV10. In r²SCAN+rVV10, at that k-point, the undistorted cell's lowest empty orbital is 81% on Hf and 15% on Te, counting only what lies within spheres about the atoms, which would miss much of it if it is s-like.", "No self-trapped electron was found. From the likeliest starting structure it spread too far to count as localised in both functionals, even when the forces that it exerts on the atoms were artificially increased. So the trapping energy is given as 0. A large polaron, wider than the cell, isn't ruled out."]}, "run_times": {"this_property": ["Our DFT code, r²SCAN single point (12 atoms, 24 k-points): 13 s on 4 vCPUs (Intel Xeon).", "Our DFT code, r²SCAN single point (12 atoms, 120 k-points): 12 s on 16 vCPUs (Intel Xeon).", "Our DFT code, r²SCAN single point with band energies (12 atoms, 60 k-points, bands at 118 k-points): 37 s on 16 vCPUs (Intel Xeon).", "Our DFT code, r²SCAN single point with band energies (12 atoms, 60 k-points, bands at 21 k-points): 41 s on 4 vCPUs (Intel Xeon).", "Our DFT code, r²SCAN DFPT permittivity and Born charges with their ground state (12 atoms, 30 k-points): 3.0 min on 16 vCPUs (AMD EPYC).", "Our DFT code, r²SCAN DFPT Γ-point phonons with their ground state (12 atoms, 30 k-points): 29 min on 16 vCPUs (Intel Xeon).", "pydefect, finite-size charge corrections: 2 s on 4 vCPUs (Intel Xeon)."]}}